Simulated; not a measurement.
{"formula": "Ba4Bi2O", "space_group": "I4mm", "property": "lattice thermal conductivity", "of": {"temperature_K": 600}, "method": {"name": "the phonons' Boltzmann equation with three-phonon, four-phonon and isotope scattering, and wave-like tunnelling between branches, on forces from r²SCAN+rVV10", "program": "The DFT code, phono3py 4.13 and FourPhonon 1.3, with our own scripts for the force constants", "known_error": "In our tests near 300 K, some in PBEsol, crystals that were too anharmonic for this method or had imaginary modes came out at 0.3 to 4 times the measured value."}, "notes": ["The crystal is taken as perfectly ordered, and any mixing of its elements on one kind of site, as in a solid solution, would usually lower the conductivity, and greatly if their masses differ widely.", "An element's sites are numbered in the order in which the structure lists them.", "Wavevectors q are in the reciprocal axes of the conventional cell.", "The vibrations are calculated without spin–orbit coupling, which can shift them with such heavy atoms.", "The remaining notes are on the crystal's structure and ground state.", "The ground state's two gaps alone don't show whether spin–orbit coupling has inverted the bands.", "Without spin–orbit coupling, the gap in r²SCAN+rVV10 of a compound of Pb, Bi or Po can be far wider than the real one, as it is in PbTe and Bi₂Te₃.", "With spin–orbit coupling a gap in r²SCAN+rVV10 is usually too narrow, unless the bands are inverted, so it needn't be nearer the real one than the gap without."], "caution": "Some of these results are doubtful; see the notes after them.", "structure": {"cell": {"a": 5.26, "c": 18.766}, "sites": [["Ba", "2a", 0, 0, 0], ["Ba", "2a", 0, 0, 0.3436], ["Ba", "4b", 0, 0.5, 0.1632], ["Bi", "2a", 0, 0, 0.5276], ["Bi", "2a", 0, 0, 0.8023], ["O", "2a", 0, 0, 0.144]], "relaxed_in": "r²SCAN+rVV10", "starting_structure": "a calculated one from the Materials Project"}, "values": {"conductivity_W_per_m_K": null}, "ground_state": {"method": "r²SCAN+rVV10", "program": "dft", "energy_above_hull_meV_per_atom": 0, "magnetic_order": "none"}, "notes_on_the_results": {"notes": ["The conductivity isn't settled, since at 600 K the calculated widths of its phonons are on average 8.5% of their frequencies, and we trust this perturbation theory only up to 8%. The fitted force constants give no imaginary phonon.", "The solution itself came to 0.68 W/(m K), as a mean over directions. That and the figures below may be far off, and count as no values. In our tests, crystals that were too anharmonic mostly came out at 0.4 to 0.9 times their measured conductivities, but CuI at 4 times. The force constants were fitted to the forces in 148 randomly displaced supercells, with Born charges found by perturbation theory with r²SCAN.", "By direction, the solution came to 0.80 W/(m K) in the plane of a and b, and 0.43 along c.", "The heat capacity is 1.11 MJ/(m³ K). In displacements as large as classical thermal motion's, the cubic forces are 27% of the harmonic ones. The strongest bonds set that figure, which says little of a loosely held atom. Over all the modes, most of which carry little heat, the phonons' widths are on average 8.5% of their frequencies. Four-phonon collisions make 17% of the scattering of those that carry the heat.", "Half of the heat is carried by phonons below 33 cm⁻¹, and nine tenths below 99, in a spectrum that reaches 333 and whose widest gap runs from 156 to 188. Half is carried by free paths of over 7.9 nm, in modes that hold 1.8% of the heat capacity. Half is carried by phonons that are faster than 1.5 km/s, and half by those that live longer than 5.0 ps. These medians follow whichever modes still carry the heat, so more scattering can raise them.", "By frequency, in steps of 25 cm⁻¹ from zero, the shares of the heat are 38, 33, 12, 7, 2, 2, 0, 0 and 1%, with 5% above 225. By branch, counted from the lowest at each wavevector, the first 6 carry 26, 21, 21, 2, 3 and 2%, and the other 15 together 24%.", "These are the 8 modes with the largest shares of the heat on this mesh of 1,350 wavevectors, each with its number of equivalent wavevectors, its frequency, speed and lifetime, and their joint share: branch 1 at q = (1/15, 0, 0), ×4, 7 cm⁻¹, 1.7 km/s, 97 ps, 3.6%; branch 3 at q = (1/15, 0, 1/3), ×8, 21 cm⁻¹, 2.7 km/s, 12 ps, 2.8%; branch 3 at q = (1/15, 0, 0), ×4, 13 cm⁻¹, 3.1 km/s, 19 ps, 2.5%; branch 3 at q = (1/15, 1/15, 1/3), ×8, 25 cm⁻¹, 2.8 km/s, 9.6 ps, 1.9%; branch 2 at q = (1/15, 0, 1/3), ×8, 13 cm⁻¹, 1.8 km/s, 20 ps, 1.8%; branch 1 at q = (1/15, 0, 1/3), ×8, 13 cm⁻¹, 1.7 km/s, 19 ps, 1.7%; branch 3 at q = (0, 0, 1/3), ×2, 17 cm⁻¹, 2.9 km/s, 20 ps, 1.7%; branch 3 at q = (2/15, 1/15, 1/3), ×16, 33 cm⁻¹, 2.6 km/s, 5.8 ps, 1.7%. The modes nearest Γ also stand for the longer waves that the mesh misses, so their shares, and those of the lowest frequencies, depend on the mesh. The four-phonon rates are sampled at random, so the lifetime and share of a mode that is scattered mostly that way can be far off.", "It would be 25% higher without four-phonon scattering, the same with one isotope of each element, and the same by relaxation times. Tunnelling between modes gives 19% of it, or 0.13 W/(m K), which is left out of the shares of the heat above. Our own correction for the longest sound waves, which phono3py's mesh samples poorly, gives 8% of the conductivity. In grains of 100 nm, whose walls scatter every phonon, it is 0.59 W/(m K), or 87% as much. Of the heat in those grains, tunnelling aside, half is carried below 36 cm⁻¹ and nine tenths below 117, and the lowest three branches carry 64%. With the bulk crystal's tunnelling, the conductivity within such a grain is 0.72 W/(m K) along a, 0.72 along b and 0.35 along c. Tunnelling isn't calculated again for the mean values without four-phonon scattering, with one isotope of each element and in grains, but is held at 0.13 W/(m K).", "By the fitted force constants, the lowest optical mode at Γ is 45 cm⁻¹, moving the atoms mostly perpendicular to c, with 63% of its kinetic energy on Bi (35% on Bi2 and 28% on Bi1) and 37% on Ba (24% on Ba2); and the lowest mode of the waves that double the cell, at the zone-boundary point q = (0, 0, 1), is 21 cm⁻¹, moving the atoms mostly perpendicular to c, with 49% of its kinetic energy on Ba (35% on Ba3 and 10% on Ba1) and 49% on Bi (26% on Bi1 and 22% on Bi2). Under 40 cm⁻¹ the fit can be off by tens of cm⁻¹, and can hide a weak instability.", "At 600 K its phonons are strongly damped. Heat then also shifts their frequencies, which is left out, and can change the value by a third or more.", "A separate calculation of its harmonic spectrum, by frozen waves, found no imaginary mode at its own wavevectors."]}, "run_times": {"this_property": ["Drawing of randomly displaced supercells: 1 s on 4 vCPUs (Intel Xeon).", "r²SCAN+rVV10 single point, 148 runs: from 7 s (28 atoms, 2×2×2 k-mesh) to 29 s (28 atoms, 12 k-points) on 16 vCPUs, summing to 31 min.", "r²SCAN+rVV10 single point, 4 runs (21 atoms, 8 k-points): 16 to 26 s each on 4 vCPUs (AMD EPYC), summing to 92 s.", "r²SCAN DFPT permittivity and Born charges with their ground state (7 atoms, 100 k-points, 600-point k-mesh for the density and further k-points of its own for the field's response): 94 s on 4 vCPUs (AMD EPYC 9R45).", "phono3py and FourPhonon, phonon Boltzmann transport with three-phonon scattering and randomly sampled four-phonon processes, after a fit of force constants to given forces (7 atoms, 1,350 three-phonon q-points): 2.8 min on 16 vCPUs (AMD EPYC).", "Together these used 9.1 vCPU-hours."]}}